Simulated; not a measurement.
{"formula": "BaCaAu2Al2", "space_group": "P-3m1", "property": "orbital make-up of the electronic states", "method": {"name": "r²SCAN, with Löwdin's projections of the states", "program": "our DFT code", "known_error": "In our tests on 61 crystals, our DFT code and VASP agreed within 0.05 eV on a centre and 1 point on a share nine times in ten, but another choice of orbitals often changes a share by 10 to 60% of itself, and typically moves a centre by 0.1 eV, or by 0.3 for an early metal's d and 0.7 for a metal's p."}, "notes": ["Our DFT code projects the states on free atoms' orbitals, made orthogonal by Löwdin's method, and our own script averages over energy, so counts and shares are approximate.", "A shell's centre is the mean energy of the middle 80% of its filled states, over all its element's atoms, and its marks are the means around their 10% and 90% points. Its count includes its share of the bonds, so a formally empty shell has one too.", "Energies are from the Fermi level, and states are counted down to −12 eV, or −17 for Ba 5p and Al 3p. A shell may have gaps between its marks, so its centre is a mean and needn't be a level. Weight in a distant band can pull a mark far out, and the centre too.", "Densities of states are of both spins, and are converged to about 5%, except beside narrow peaks and in dips. Those at the Fermi level are averaged over about 0.1 eV, so beside a steep edge they take in its tail.", "The rest of the states lies in shells that aren't named, such as most elements' outer s, or in no orbital, as between the atoms. Most metals' empty p shells aren't projected on, so their neighbours' counts and shares take in part of that weight.", "The empty d shells of Ba and Ca are projected on for the shares, and not for the counts.", "The d shells of Ba and Ca are wide enough to take in part of the neighbours' states, so their weight at the Fermi level can be too high.", "These states are calculated without spin–orbit coupling, which would split Au 5d and Ba 5p."], "structure": {"cell": {"a": 4.593, "c": 8.298}, "sites": [["Ba", "1a", 0, 0, 0], ["Ca", "1b", 0, 0, 0.5], ["Au", "2d", "1/3", "2/3", 0.3035], ["Al", "2d", "1/3", "2/3", 0.6959]], "relaxed_in": "r²SCAN", "starting_structure": "a calculated one from the Alexandria database"}, "values": {"filled_shells": {"Ba 5p": {"electrons_per_atom": 6.0, "centre_eV": -13.86, "lower_mark_eV": -14.0, "upper_mark_eV": -13.8}, "Au 5d": {"electrons_per_atom": 9.7, "centre_eV": -4.86, "lower_mark_eV": -5.6, "upper_mark_eV": -4.1}, "Al 3p": {"electrons_per_atom": 2.7, "centre_eV": -2.08, "lower_mark_eV": -5.6, "upper_mark_eV": -0.2}}, "states_at_the_fermi_level_per_eV_per_atom": 0.66, "mean_states_per_eV_per_atom_in_ranges_from_the_fermi_level": {"−1.5 to 0 eV": 0.49, "−0.3 to 0 eV": 0.77, "0 to 0.3 eV": 0.54, "0 to 1.5 eV": 0.46}, "shares_at_the_fermi_level_percent": {"Al 3p": 56, "Ba 5d": 15, "Ca 3d": 12, "Au 5d": 5, "the rest": 12}, "states_at_the_fermi_level_per_eV_per_atom_of_its_element": {"Ba 5d": 0.59, "Ca 3d": 0.49, "Au 5d": 0.096, "Al 3p": 1.12}}, "ground_state": {"method": "r²SCAN", "program": "our DFT code", "energy_above_hull_meV_per_atom": 87, "magnetic_order": "none"}, "notes_on_the_results": {"notes": ["Within 1.5 eV of the Fermi level the density of states, per eV and atom and averaged over about 0.1 eV, is highest (0.82) at −0.10 eV. It stays above half of that from −1.03 to +1.03 eV. Within 1.5 eV of the Fermi level it is lowest (0.25) at −1.35 eV."]}, "run_times": {"this_property": ["Our DFT code, r²SCAN single point with density of states, 2 runs (6 atoms, 405 k-points, 2,312-point k-mesh for the density of states): 11 to 14 s each on 16 vCPUs.", "Of these, the runs added for the analysis of the shells (methods run: r²SCAN) used 3.7 vCPU-minutes.", "Of these, the runs added for the analysis of the Fermi level (methods run: r²SCAN) used 2.9 vCPU-minutes.", "A calculation may also rest on runs that weren't added for it."]}}